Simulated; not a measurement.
{"formula": "Sm(SO4)(OH)", "space_group": "P2_1/c", "property": "band gap", "method": {"name": "HSE06, without phonons or spin–orbit coupling", "program": "our DFT code"}, "notes": ["HSE06's band edges were sought on its k-mesh, at points where the ground state's bands lie at or near their edges, and where its own levels pointed to a narrower gap. So a place that symmetry doesn't fix is usually taken from those bands, and is only rough.", "Real 4f levels can lie within the gap, and absorb light below it.", "Coordinates of k are in the reciprocal axes of the conventional cell.", "The remaining notes are on the crystal's structure and ground state.", "Sm is calculated as trivalent, with its 4f electrons held in the core, so their moment and levels are left out. Its PAW file is pslibrary's, regenerated with an added f projector that was set by agreement with VASP.", "Sm's empty 4f level may really lie below the conduction band, and narrow the gap."], "structure": {"cell": {"a": 4.442, "b": 12.347, "c": 6.966, "beta": 111.25}, "sites": [["Sm", "4e", 0.165, 0.0629, 0.302], ["H", "4e", 0.2113, 0.6542, 0.9774], ["S", "4e", 0.4087, 0.1466, 0.8891], ["O", "4e", 0.1978, 0.0686, 0.9498], ["O", "4e", 0.2318, 0.2483, 0.8228], ["O", "4e", 0.2357, 0.5837, 0.0429], ["O", "4e", 0.295, 0.6655, 0.4344], ["O", "4e", 0.4757, 0.0978, 0.7152]], "relaxed_in": "r²SCAN", "starting_structure": "a measured one from the Crystallography Open Database"}, "values": {"band_gap_eV": 7.52, "gap_type": "indirect", "valence_top_at": "zone-boundary point k = (0.5, 0.5, −0.5)", "conduction_bottom_at": "Γ", "least_direct_gap_eV": 7.77, "least_direct_gap_at": "near k = (0, 0.15, 0)"}, "ground_state": {"method": "r²SCAN", "program": "our DFT code", "energy_above_hull_meV_per_atom": 0, "band_gap_eV": 6.31, "magnetic_order_without_4f_moments": "none"}, "notes_on_the_results": {"on_the_method": {"known_error": "In our tests on 19 crystals other than halides to which it gave over 6 eV, HSE06 missed the measured gap, mostly an edge of absorption, by 0.65 eV on average, and was usually too narrow."}}, "run_times": {"this_property": ["Our DFT code, HSE06 single point with band energies (32 atoms, 18 k-points, bands at 8 k-points): 3.4 min on 16 vCPUs (AMD EPYC)."]}}